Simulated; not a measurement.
{"material": "amorphous SiO₂/largely crystalline HfO₂ with an oxide layer of 75% Sr and 25% Sn", "family": "dipole layers between amorphous silica and largely crystalline hafnia", "design": {"dopant": "Sr", "codopant": "Sn", "share": 25}, "added_cations_1e14_per_cm2": {"Sn": 1.81, "Sr": 5.44}, "method": "Learned potentials made this structure. NEP89 quenched the two films, and PET-MAD relaxed them, and then, with every mass set to 25 u, melted the middle of the stack at 5000 K, held it at 3200 K for 4.5 ps, cooled it to 1400 K in 9 ps and then to 100 K, and relaxed it. r²SCAN at 500 eV (PAW, Γ point, dipole correction) then relaxed it for up to 12 steps, towards 0.12 eV/Å. Atoms tagged 0 stayed where the potentials put them, and those tagged 2 moved as one body. The undoped stacks' and crystalline oxides' values were calculated beforehand in the DFT code, with the same PAW files. A threshold shift is the vacuum step of a blank, which is the same stack with a layer of HfO₂, less this stack's.", "check_against_measurements": "This method missed its check: for six elements, differences between mean shifts were 0.32 V off, where 0.25 was allowed and predicting no change gives 0.44. That supports a large change's direction, and not its size. The other quantities are unchecked. No measured shift was compared for Sn. Measured with Sr alone, in other stacks: the most negative of five caps of unknown dose (Kirsch et al., Applied Physics Letters, 2008), whose shifts were 0.25 to 0.6 V in size (Sivasubramani et al., VLSI Symposium 2007).", "limits": "There is no silicon channel, gate metal or fixed charge, and the layer was put at the interface by hand. The potentials have no explicit long-range electrostatics. PET-MAD's energies favour large dipoles more than r²SCAN's do, so it probably exaggerates differences between layers. The slab's free faces can set its gap. The melt's height is fixed by an assumed volume for each oxide, which the added thickness mostly repeats.", "note": "This is one small glass. Its step scatters from glass to glass by 0.6 to 1.2 V, depending on the layer, so only the mean of many is a prediction. A state's shares are as the DFT code divides it among the atoms, and another division would give other shares.", "zero_of_the_shifts": "The blank only adds HfO₂ to HfO₂, which should shift nothing, yet its vacuum step lies 0.26 ± 0.05 V from that of the stack with no layer, for an unknown cause. So the zero of these shifts is unsure by about that much, and those from the blank were mostly more negative than the measured ones.", "threshold_shift_of_all_cells_V": {"mean": -0.89, "standard_error": 0.088, "cells": 121, "mean_from_the_stack_with_no_layer": -0.623}, "r2SCAN": {"vacuum_step_hafnia_less_silica_eV": -0.484, "slab_gap_eV": 3.866, "highest_filled_state_shares": {"O": 0.95, "Si": 0.01, "Hf": 0.02, "Sr": 0.02, "Sn": 0.01}, "lowest_empty_state_shares": {"O": 0.6, "Si": 0.03, "Hf": 0.12, "Sr": 0.09, "Sn": 0.15}, "threshold_shift_V": -1.124, "largest_force_left_eV_per_angstrom": 0.045, "dopants": {"Sn": {"effective_coordination_number": 4.45, "oxygen_bond_angstrom": 1.986, "share_of_its_oxygens_on_Si": 0.0, "share_of_its_oxygens_on_Hf": 0.78}, "Sr": {"effective_coordination_number": 5.16, "oxygen_bond_angstrom": 2.535, "share_of_its_oxygens_on_Si": 0.3, "share_of_its_oxygens_on_Hf": 0.7}}, "Si_O_Si_bridges": 44, "oxygens_on_one_Si": 8, "O_O_bonds": 0}, "structure_from_the_learned_potentials": {"cell_angstrom": [10.5, 10.5, 29.0], "elements": "O O O Si O Si O Si O O O Si Si O Si O Si O O Si O O O Si Si O O O Si Si O Si O Si O Si O Si O Si O O Si O Si O O O O Si O O O O O O O O O O Si O Si O Si O O O O O Si O Hf Hf O Hf O O O O O O Hf O Hf Hf O Hf O Hf O O O O O Hf Hf Hf O O Hf O Hf O O O O Hf Hf O O O Hf O O O Hf O O Hf O O O Hf O O O O O O Hf O Hf O O O Hf O O Hf O O Hf O O Sr O Sn O O O Sr Sr O Sn O O Sr Sr O Sr O", "tags": "111010011010001111101001000000111001010101100100101101010011110010001110222112122122121111221112111212121121212122121122212221212111212212121221111111111111111111", "positions_angstrom": [[3.343, 4.386, 12.134], [0.82, 4.609, 11.43], [4.491, 0.17, 9.73], [3.048, 6.274, 8.428], [5.711, 5.941, 9.874], [3.704, 4.766, 5.962], [3.866, 1.414, 7.473], [3.254, 0.32, 10.764], [8.43, 8.511, 11.499], [5.513, 8.206, 5.348], [6.584, 4.92, 12.127], [8.765, 9.824, 6.28], [5.03, 0.634, 8.29], [2.208, 0.648, 5.524], [1.998, 8.295, 11.486], [5.947, 8.559, 12.566], [5.678, 7.296, 8.991], [6.996, 0.162, 11.304], [8.592, 1.588, 9.764], [8.962, 6.721, 6.472], [3.55, 8.82, 17.663], [8.94, 5.704, 7.751], [10.147, 10.12, 5.436], [1.96, 5.265, 12.47], [7.987, 1.631, 8.267], [7.657, 6.452, 5.501], [0.04, 3.918, 8.908], [5.44, 9.821, 7.398], [5.764, 9.775, 5.791], [8.961, 4.293, 8.548], [0.517, 8.726, 12.129], [6.841, 9.012, 11.355], [1.887, 0.382, 9.864], [3.611, 1.467, 5.872], [2.461, 5.691, 5.359], [2.862, 8.897, 16.132], [8.666, 0.412, 7.47], [8.227, 1.226, 11.295], [1.766, 6.825, 7.606], [1.109, 9.644, 9.142], [6.324, 6.992, 7.545], [7.844, 4.394, 9.772], [3.702, 3.209, 11.032], [6.371, 1.542, 8.34], [6.106, 6.777, 5.94], [9.532, 0.386, 11.937], [8.414, 3.063, 7.618], [5.112, 5.533, 5.536], [1.779, 8.315, 9.867], [1.471, 6.856, 5.997], [6.352, 8.47, 9.868], [10.094, 9.558, 9.719], [4.819, 0.511, 5.196], [1.403, 5.029, 13.925], [8.879, 8.308, 6.876], [5.206, 3.471, 10.45], [3.632, 4.993, 7.583], [3.628, 3.132, 5.55], [2.382, 6.867, 12.165], [2.474, 3.176, 9.927], [9.754, 9.39, 11.291], [3.927, 8.587, 14.98], [1.202, 9.896, 5.942], [1.726, 8.403, 5.463], [6.403, 4.645, 10.551], [1.096, 9.805, 7.547], [4.09, 7.516, 8.626], [7.354, 10.024, 5.464], [8.093, 2.556, 12.139], [2.25, 5.639, 9.679], [1.314, 4.315, 9.881], [10.402, 6.494, 5.73], [4.143, 9.418, 23.37], [9.399, 9.413, 23.382], [5.289, 0.665, 23.804], [2.682, 9.381, 19.596], [2.242, 4.137, 20.122], [0.363, 2.413, 21.986], [9.543, 0.13, 16.188], [5.615, 5.917, 21.985], [5.285, 4.168, 23.799], [5.962, 7.291, 16.61], [4.139, 5.915, 23.37], [8.145, 2.414, 21.799], [7.102, 3.564, 13.619], [1.48, 0.665, 22.268], [6.91, 4.152, 20.078], [2.972, 6.038, 19.711], [8.516, 2.702, 14.75], [8.325, 5.825, 19.682], [0.366, 9.415, 21.987], [8.14, 5.917, 21.799], [9.524, 4.224, 19.697], [7.072, 0.921, 20.101], [4.724, 5.754, 18.721], [1.475, 7.664, 22.264], [5.794, 4.227, 18.054], [2.952, 2.269, 19.672], [7.905, 8.0, 14.748], [2.849, 0.67, 23.743], [0.573, 7.41, 17.887], [0.042, 7.66, 23.797], [5.527, 7.826, 18.523], [5.285, 7.666, 23.801], [6.513, 9.572, 18.118], [4.798, 2.762, 19.003], [8.103, 0.666, 23.761], [0.888, 0.785, 17.3], [4.14, 2.415, 23.372], [4.123, 0.37, 19.521], [2.888, 5.912, 21.781], [1.602, 7.613, 20.09], [1.476, 4.163, 22.265], [2.894, 9.426, 21.782], [7.256, 2.52, 17.864], [5.62, 9.418, 21.991], [8.398, 2.618, 19.713], [1.821, 5.913, 18.094], [2.846, 4.166, 23.738], [9.397, 2.411, 23.382], [0.36, 5.912, 21.982], [4.085, 7.88, 19.939], [8.1, 7.666, 23.756], [6.731, 4.166, 22.281], [0.042, 4.162, 23.8], [4.621, 3.965, 16.442], [2.893, 2.413, 21.781], [5.603, 2.406, 13.958], [2.846, 7.667, 23.733], [9.511, 7.292, 19.14], [5.751, 0.886, 18.535], [5.26, 0.957, 16.514], [9.394, 5.911, 23.381], [9.745, 6.793, 16.479], [8.099, 4.164, 23.755], [8.149, 9.423, 21.8], [8.81, 1.92, 16.524], [0.046, 0.662, 23.802], [6.895, 7.442, 19.995], [6.735, 0.666, 22.285], [2.091, 10.36, 15.992], [5.619, 2.416, 21.992], [6.73, 7.666, 22.282], [2.239, 2.138, 17.834], [0.135, 2.562, 16.322], [1.902, 4.33, 16.319], [1.598, 7.856, 16.101], [4.29, 2.272, 15.423], [2.533, 2.504, 14.731], [9.589, 1.411, 18.562], [7.507, 5.419, 17.813], [10.188, 8.602, 14.74], [8.722, 9.554, 19.444], [1.681, 0.681, 20.17], [7.775, 6.542, 16.079], [0.891, 9.448, 18.328], [3.064, 9.511, 11.75], [0.375, 2.644, 13.733], [6.117, 9.528, 15.182], [7.024, 5.148, 14.845], [5.205, 6.687, 13.761], [3.531, 1.676, 11.621]]}, "structure_after_r2SCAN": {"cell_angstrom": [10.5, 10.5, 29.0], "elements": "O O O Si O Si O Si O O O Si Si O Si O Si O O Si O O O Si Si O O O Si Si O Si O Si O Si O Si O Si O O Si O Si O O O O Si O O O O O O O O O O Si O Si O Si O O O O O Si O Hf Hf O Hf O O O O O O Hf O Hf Hf O Hf O Hf O O O O O Hf Hf Hf O O Hf O Hf O O O O Hf Hf O O O Hf O O O Hf O O Hf O O O Hf O O O O O O Hf O Hf O O O Hf O O Hf O O Hf O O Sr O Sn O O O Sr Sr O Sn O O Sr Sr O Sr O", "tags": "111010011010001111101001000000111001010101100100101101010011110010001110222112122122121111221112111212121121212122121122212221212111212212121221111111111111111111", "positions_angstrom": [[3.341, 4.375, 12.104], [0.821, 4.581, 11.406], [4.492, 0.16, 9.722], [3.048, 6.274, 8.428], [5.704, 5.926, 9.875], [3.704, 4.766, 5.962], [3.866, 1.414, 7.473], [3.261, 0.305, 10.761], [8.458, 8.473, 11.456], [5.513, 8.206, 5.348], [6.578, 4.86, 12.124], [8.765, 9.824, 6.28], [5.03, 0.634, 8.29], [2.208, 0.648, 5.524], [2.021, 8.272, 11.457], [6.007, 8.496, 12.55], [5.676, 7.279, 8.995], [7.026, 0.126, 11.284], [8.626, 1.553, 9.738], [8.962, 6.721, 6.472], [3.728, 8.694, 17.537], [8.94, 5.704, 7.751], [10.147, 10.12, 5.436], [1.957, 5.239, 12.447], [7.987, 1.631, 8.267], [7.657, 6.452, 5.501], [0.04, 3.918, 8.908], [5.44, 9.821, 7.398], [5.764, 9.775, 5.791], [8.961, 4.293, 8.548], [0.539, 8.708, 12.085], [6.873, 8.974, 11.334], [1.888, 0.375, 9.87], [3.611, 1.467, 5.872], [2.461, 5.691, 5.359], [3.031, 8.827, 16.017], [8.666, 0.412, 7.47], [8.251, 1.193, 11.262], [1.766, 6.825, 7.606], [1.122, 9.636, 9.138], [6.324, 6.992, 7.545], [7.834, 4.39, 9.756], [3.706, 3.19, 11.018], [6.371, 1.542, 8.34], [6.106, 6.777, 5.94], [9.555, 0.359, 11.909], [8.414, 3.063, 7.618], [5.112, 5.533, 5.536], [1.803, 8.304, 9.838], [1.471, 6.856, 5.997], [6.365, 8.458, 9.847], [10.105, 9.538, 9.692], [4.819, 0.511, 5.196], [1.372, 4.993, 13.885], [8.879, 8.308, 6.876], [5.203, 3.448, 10.418], [3.632, 4.993, 7.583], [3.628, 3.132, 5.55], [2.363, 6.839, 12.131], [2.484, 3.164, 9.902], [9.77, 9.364, 11.261], [4.095, 8.51, 14.873], [1.202, 9.896, 5.942], [1.726, 8.403, 5.463], [6.397, 4.622, 10.547], [1.096, 9.805, 7.547], [4.09, 7.516, 8.626], [7.354, 10.024, 5.464], [8.132, 2.558, 12.04], [2.25, 5.629, 9.667], [1.323, 4.3, 9.866], [10.402, 6.494, 5.73], [4.3, 9.31, 23.205], [9.557, 9.305, 23.217], [5.447, 0.557, 23.639], [2.854, 9.275, 19.455], [2.388, 4.037, 19.956], [0.521, 2.305, 21.82], [9.721, -0.073, 16.077], [5.772, 5.809, 21.82], [5.443, 4.059, 23.634], [6.119, 7.134, 16.446], [4.296, 5.806, 23.204], [8.303, 2.305, 21.634], [7.11, 3.422, 13.568], [1.638, 0.557, 22.102], [7.064, 4.037, 19.911], [3.152, 5.929, 19.555], [8.451, 2.334, 14.614], [8.485, 5.702, 19.532], [0.524, 9.306, 21.822], [8.298, 5.808, 21.633], [9.672, 4.094, 19.53], [7.205, 0.796, 19.939], [4.901, 5.644, 18.565], [1.633, 7.555, 22.098], [5.932, 4.116, 17.852], [3.099, 2.178, 19.504], [8.063, 7.859, 14.644], [3.007, 0.561, 23.578], [0.757, 7.309, 17.759], [0.2, 7.551, 23.632], [5.67, 7.709, 18.356], [5.443, 7.557, 23.636], [6.655, 9.472, 17.897], [4.941, 2.667, 18.825], [8.261, 0.557, 23.596], [1.015, 0.682, 17.209], [4.298, 2.306, 23.207], [4.267, 0.275, 19.36], [3.046, 5.803, 21.616], [1.766, 7.499, 19.921], [1.634, 4.055, 22.1], [3.052, 9.318, 21.617], [7.377, 2.39, 17.708], [5.778, 9.31, 21.825], [8.525, 2.505, 19.561], [2.034, 5.839, 17.924], [3.003, 4.058, 23.573], [9.555, 2.302, 23.217], [0.518, 5.804, 21.817], [4.262, 7.769, 19.802], [8.258, 7.557, 23.59], [6.888, 4.057, 22.116], [0.2, 4.054, 23.635], [4.704, 3.849, 16.285], [3.05, 2.304, 21.616], [5.537, 2.36, 13.82], [3.004, 7.559, 23.568], [9.672, 7.164, 18.98], [5.884, 0.78, 18.372], [5.327, 0.863, 16.362], [9.552, 5.803, 23.216], [9.944, 6.623, 16.347], [8.257, 4.056, 23.59], [8.307, 9.314, 21.634], [8.896, 1.686, 16.398], [0.204, 0.554, 23.637], [7.064, 7.348, 19.812], [6.892, 0.558, 22.12], [2.31, 10.317, 15.924], [5.777, 2.307, 21.826], [6.888, 7.558, 22.117], [2.353, 2.09, 17.668], [0.163, 2.436, 16.168], [1.89, 4.223, 16.215], [1.755, 7.805, 15.971], [4.263, 2.138, 15.32], [2.533, 2.437, 14.589], [9.704, 1.255, 18.424], [7.676, 5.293, 17.672], [10.338, 8.458, 14.631], [8.842, 9.415, 19.286], [1.83, 0.587, 19.984], [7.972, 6.412, 15.974], [1.057, 9.342, 18.195], [3.084, 9.486, 11.732], [0.366, 2.558, 13.622], [6.288, 9.441, 15.089], [7.24, 4.967, 14.806], [5.374, 6.585, 13.803], [3.524, 1.664, 11.607]]}, "run_times": ["melt and quench of 2 cells with the learned potential PET-MAD, 64 runs (162 atoms): 2,131 to 4,715 s each on 4 vCPUs (AMD EPYC, Intel Xeon).", "r²SCAN relaxation, 127 runs (162 atoms): 116 to 2,075 s each on 16 vCPUs (AMD EPYC, Intel Xeon).", "HSE06 single point, 3 runs (162 atoms): 518 to 958 s each on 16 vCPUs (AMD EPYC)."]}